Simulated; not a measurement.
{"material": "amorphous SiO₂/largely crystalline HfO₂ with an oxide layer of 50% Mo and 50% Yb", "family": "dipole layers between amorphous silica and largely crystalline hafnia", "design": {"dopant": "Yb", "codopant": "Mo", "share": 50}, "added_cations_1e14_per_cm2": {"Mo": 3.63, "Yb": 3.63}, "method": "Learned potentials made this structure. NEP89 quenched the two films, and PET-MAD relaxed them, and then, with every mass set to 25 u, melted the middle of the stack at 5000 K, held it at 3200 K for 4.5 ps, cooled it to 1400 K in 9 ps and then to 100 K, and relaxed it. r²SCAN in VASP at 420 eV (PAW, Γ point, dipole correction) then relaxed it for up to 12 steps, towards 0.12 eV/Å. Atoms tagged 0 stayed where the potentials put them, and those tagged 2 moved as one body. A threshold shift is the vacuum step of a blank, which is the same stack with a layer of HfO₂, less this stack's. The learned potential is poor for open 4f shells, so it melted Lu in place of Yb, and only the DFT relaxation tells the two apart. There Yb is trivalent, with its 4f electrons held in the core, so their levels are left out of the gap. Our DFT code has no PAW file of Eu, Gd or Yb with 4f in the core, so VASP calculated these cells. The undoped ones are our DFT code's.", "check_against_measurements": "This method missed its check: for six elements, differences between mean shifts were 0.32 V off, where 0.25 was allowed and predicting no change gives 0.44. That supports a large change's direction, and not its size. The other quantities are unchecked. No measured shift was compared for Mo. No measured shift was compared for Yb.", "limits": "There is no silicon channel, gate metal or fixed charge, and the layer was put at the interface by hand. The potentials have no explicit long-range electrostatics. PET-MAD's energies favour large dipoles more than r²SCAN's do, so it probably exaggerates differences between layers. The slab's free faces can set its gap. The melt's height is fixed by an assumed volume for each oxide, which the added thickness mostly repeats.", "note": "This is one small glass. Its step scatters from glass to glass by 0.6 to 1.2 V, depending on the layer, so only the mean of many is a prediction. A state's shares are of its weight inside VASP's PAW spheres, and another division would give other shares.", "zero_of_the_shifts": "The blank only adds HfO₂ to HfO₂, which should shift nothing, yet its vacuum step lies 0.26 ± 0.05 V from that of the stack with no layer, for an unknown cause. So the zero of these shifts is unsure by about that much, and those from the blank were mostly more negative than the measured ones. This layer's mean shift is negative from the blank and positive from the stack with no layer, so the calculation doesn't show which way it moves a threshold.", "threshold_shift_of_all_cells_V": {"mean": -0.118, "standard_error": 0.078, "cells": 128, "mean_from_the_stack_with_no_layer": 0.147}, "r2SCAN": {"vacuum_step_hafnia_less_silica_eV": -1.734, "slab_gap_eV": 2.103, "highest_filled_state_shares": {"O": 0.91, "Si": 0.0, "Hf": 0.05, "Mo": 0.02, "Yb": 0.01}, "lowest_empty_state_shares": {"O": 0.24, "Si": 0.01, "Hf": 0.0, "Mo": 0.75, "Yb": 0.0}, "threshold_shift_V": -0.162, "largest_force_left_eV_per_angstrom": 0.21, "dopants": {"Mo": {"effective_coordination_number": 4.4, "oxygen_bond_angstrom": 1.823, "share_of_its_oxygens_on_Si": 0.32, "share_of_its_oxygens_on_Hf": 0.47}, "Yb": {"effective_coordination_number": 4.7, "oxygen_bond_angstrom": 2.156, "share_of_its_oxygens_on_Si": 0.42, "share_of_its_oxygens_on_Hf": 0.47}}, "Si_O_Si_bridges": 41, "oxygens_on_one_Si": 14, "O_O_bonds": 0}, "structure_from_the_learned_potentials": {"cell_angstrom": [10.5, 10.5, 30.0], "elements": "O O O O Si Si O Si Si Si Si O O Si O O O O Si O O O Si O O O Si Si O Si Si Si Si O O O O Si O O O Si O Si O O O O Si O O O O O O Si Si O Si O O O O O Si O O O O Si O O Hf O O O O O O O O O O O O O O Hf O Hf O Hf O O Hf O O O O O Hf Hf O Hf O O O O O Hf O Hf Hf Hf O Hf O Hf O Hf O O O O O O Hf Hf Hf O Hf O O O Hf Hf Hf O O O O Hf Hf O O O Mo O Yb O O O O O O O O O Mo O O O O Yb O Mo O Mo Yb Yb", "tags": "11100110101111110100100100100100010101110111101110000011010011101010010111211112112221122211221212112121222222211222121212121112221211212112111211111111111111111111111111", "positions_angstrom": [[0.053, 1.368, 11.478], [9.064, 4.112, 13.196], [8.638, 5.604, 15.448], [1.158, 9.436, 7.284], [10.282, 9.322, 8.09], [7.753, 7.292, 11.736], [2.613, 1.661, 12.119], [3.871, 9.848, 6.598], [0.849, 6.566, 15.411], [7.702, 5.45, 6.549], [3.573, 0.329, 9.444], [3.929, 6.909, 10.653], [1.505, 3.116, 10.24], [9.123, 5.533, 13.893], [1.443, 7.987, 10.76], [6.421, 1.045, 15.698], [6.388, 6.367, 6.35], [10.373, 9.378, 12.343], [8.786, 3.986, 8.942], [4.925, 8.612, 6.428], [10.212, 4.721, 9.29], [4.45, 1.598, 8.919], [5.206, 7.167, 7.111], [9.228, 7.394, 11.013], [5.641, 7.363, 8.676], [8.546, 9.056, 5.51], [2.465, 6.882, 11.345], [4.771, 2.083, 7.406], [7.656, 3.997, 5.815], [1.207, 4.628, 9.854], [1.164, 9.407, 5.672], [3.706, 4.853, 8.006], [9.131, 0.048, 5.913], [4.855, 4.967, 9.21], [3.899, 6.18, 7.07], [4.495, 2.4, 13.858], [9.299, 10.493, 7.542], [5.061, 3.948, 13.485], [5.027, 7.09, 14.391], [2.714, 7.251, 12.894], [9.624, 7.906, 7.629], [10.428, 8.505, 10.966], [3.808, 4.972, 13.424], [7.268, 10.047, 13.026], [4.207, 10.471, 10.927], [0.422, 7.996, 5.264], [2.024, 0.66, 9.794], [6.592, 6.489, 10.913], [5.291, 6.39, 9.92], [3.931, 3.467, 7.174], [6.352, 2.299, 7.274], [4.395, 0.877, 6.363], [0.125, 0.099, 5.206], [2.744, 9.601, 5.413], [8.488, 0.656, 12.734], [10.135, 0.43, 12.743], [9.46, 7.758, 5.994], [1.622, 5.508, 11.147], [7.792, 2.586, 6.62], [8.871, 6.288, 5.773], [8.141, 3.398, 10.253], [6.172, 3.007, 17.756], [6.097, 0.644, 12.644], [8.246, 1.367, 5.631], [1.514, 1.703, 10.91], [8.867, 2.793, 7.831], [0.235, 7.934, 16.04], [2.251, 5.004, 8.705], [7.91, 5.144, 8.155], [3.622, 6.504, 14.0], [3.472, 9.816, 8.186], [10.224, 9.455, 9.682], [1.694, 2.726, 19.171], [3.908, 9.505, 17.882], [1.373, 9.354, 24.791], [9.201, 2.982, 16.479], [0.12, 6.319, 20.447], [8.261, 9.543, 21.133], [5.975, 3.651, 20.357], [6.615, 5.856, 24.794], [3.022, 9.222, 21.064], [1.462, 10.134, 16.366], [1.687, 7.604, 22.974], [9.43, 9.359, 24.741], [9.427, 5.863, 24.748], [2.547, 0.781, 19.175], [0.313, 2.335, 20.63], [5.468, 0.606, 24.362], [4.217, 4.113, 22.781], [8.059, 5.86, 23.272], [9.351, 7.921, 18.456], [1.814, 7.56, 20.4], [4.217, 0.606, 22.776], [6.943, 4.108, 22.978], [5.205, 2.807, 16.113], [6.942, 0.608, 22.978], [2.737, 5.866, 21.214], [4.173, 5.866, 24.739], [8.27, 5.71, 21.124], [1.538, 1.994, 17.334], [5.471, 4.108, 24.366], [3.843, 0.543, 20.726], [6.941, 7.608, 22.98], [4.122, 4.439, 20.668], [1.69, 0.606, 22.974], [9.47, 0.608, 22.788], [9.429, 2.358, 24.743], [6.616, 9.358, 24.794], [1.688, 4.11, 22.968], [2.805, 9.356, 23.258], [4.174, 9.359, 24.731], [9.76, 0.399, 20.687], [3.014, 5.504, 17.311], [0.225, 0.606, 24.369], [9.469, 4.11, 22.789], [5.467, 7.607, 24.366], [2.529, 6.546, 15.315], [0.225, 4.107, 24.37], [7.125, 7.476, 19.656], [0.223, 7.605, 24.372], [9.149, 10.09, 16.292], [1.372, 5.853, 24.792], [0.211, 9.021, 20.77], [1.372, 2.36, 24.785], [0.376, 4.216, 18.823], [3.108, 2.458, 21.042], [6.906, 2.104, 19.41], [2.808, 5.858, 23.261], [8.057, 9.358, 23.27], [4.175, 2.358, 24.73], [9.854, 4.291, 20.599], [6.616, 2.357, 24.79], [5.541, 0.75, 19.927], [10.058, 0.131, 18.603], [8.06, 2.357, 23.268], [8.975, 7.717, 20.599], [2.806, 2.359, 23.256], [4.829, 6.325, 17.104], [8.259, 1.919, 20.941], [9.47, 7.605, 22.788], [8.447, 3.92, 19.208], [9.328, 4.676, 17.274], [6.958, 5.435, 19.525], [4.217, 7.606, 22.778], [3.128, 4.125, 18.935], [7.526, 5.671, 17.631], [4.21, 0.851, 12.655], [5.957, 4.273, 14.854], [6.528, 6.419, 15.726], [7.324, 9.467, 14.501], [3.619, 3.92, 16.34], [5.079, 5.99, 19.885], [7.262, 8.831, 11.963], [0.25, 0.979, 14.077], [7.386, 0.464, 18.035], [8.034, 6.564, 13.173], [1.342, 8.736, 18.525], [2.899, 6.965, 18.797], [10.406, 9.01, 17.6], [6.492, 8.606, 16.874], [0.757, 5.469, 16.623], [3.875, 1.181, 16.337], [0.153, 6.173, 14.004], [7.832, 2.859, 12.134], [3.724, 10.171, 13.711], [2.797, 0.273, 17.342], [5.968, 3.754, 12.213], [7.278, 10.172, 16.433], [10.425, 1.396, 16.054], [5.079, 7.78, 18.615]]}, "structure_after_r2SCAN": {"cell_angstrom": [10.5, 10.5, 30.0], "elements": "O O O O Si Si O Si Si Si Si O O Si O O O O Si O O O Si O O O Si Si O Si Si Si Si O O O O Si O O O Si O Si O O O O Si O O O O O O Si Si O Si O O O O O Si O O O O Si O O Hf O O O O O O O O O O O O O O Hf O Hf O Hf O O Hf O O O O O Hf Hf O Hf O O O O O Hf O Hf Hf Hf O Hf O Hf O Hf O O O O O O Hf Hf Hf O Hf O O O Hf Hf Hf O O O O Hf Hf O O O Mo O Yb O O O O O O O O O Mo O O O O Yb O Mo O Mo Yb Yb", "tags": "11100110101111110100100100100100010101110111101110000011010011101010010111211112112221122211221212112121222222211222121212121112221211212112111211111111111111111111111111", "positions_angstrom": [[-0.023, 1.259, 11.462], [8.748, 3.726, 13.286], [8.33, 5.208, 15.501], [1.158, 9.436, 7.284], [10.282, 9.322, 8.09], [7.772, 7.1, 11.73], [2.511, 1.475, 12.132], [3.871, 9.848, 6.598], [0.562, 6.068, 15.543], [7.702, 5.45, 6.549], [3.541, 0.336, 9.419], [3.948, 6.853, 10.735], [1.458, 3.07, 10.292], [8.87, 5.161, 13.955], [1.469, 7.924, 10.821], [5.97, 0.548, 15.814], [6.388, 6.367, 6.35], [10.323, 9.254, 12.329], [8.786, 3.986, 8.942], [4.925, 8.612, 6.428], [10.22, 4.686, 9.274], [4.45, 1.598, 8.919], [5.206, 7.167, 7.111], [9.239, 7.267, 11.005], [5.641, 7.363, 8.676], [8.546, 9.056, 5.51], [2.467, 6.79, 11.404], [4.771, 2.083, 7.406], [7.656, 3.997, 5.815], [1.21, 4.575, 9.846], [1.164, 9.407, 5.672], [3.706, 4.853, 8.006], [9.131, 0.048, 5.913], [4.85, 4.955, 9.2], [3.899, 6.18, 7.07], [4.28, 2.049, 13.931], [9.299, 10.493, 7.542], [4.82, 3.62, 13.602], [4.758, 6.69, 14.608], [2.612, 6.998, 12.998], [9.624, 7.906, 7.629], [10.426, 8.391, 10.956], [3.549, 4.622, 13.537], [7.181, 9.855, 13.02], [4.14, 10.38, 10.875], [0.422, 7.996, 5.264], [1.985, 0.664, 9.735], [6.609, 6.353, 10.869], [5.287, 6.367, 9.918], [3.931, 3.467, 7.174], [6.352, 2.299, 7.274], [4.395, 0.877, 6.363], [0.125, 0.099, 5.206], [2.744, 9.601, 5.413], [8.382, 0.468, 12.666], [10.039, 0.298, 12.705], [9.46, 7.758, 5.994], [1.616, 5.44, 11.142], [7.792, 2.586, 6.62], [8.871, 6.288, 5.773], [8.103, 3.421, 10.252], [5.68, 2.466, 17.867], [5.981, 0.423, 12.662], [8.246, 1.367, 5.631], [1.44, 1.63, 10.907], [8.867, 2.793, 7.831], [-0.13, 7.39, 16.173], [2.251, 5.004, 8.705], [7.91, 5.144, 8.155], [3.36, 6.141, 14.143], [3.472, 9.816, 8.186], [10.24, 9.373, 9.688], [1.203, 2.102, 19.263], [3.497, 8.938, 17.888], [0.816, 8.7, 24.826], [8.833, 2.473, 16.489], [-0.429, 5.706, 20.455], [7.737, 8.897, 21.17], [5.45, 3.025, 20.414], [6.059, 5.202, 24.828], [2.508, 8.593, 21.103], [1.057, 9.593, 16.426], [1.131, 6.95, 23.009], [8.874, 8.705, 24.776], [8.87, 5.209, 24.783], [2.135, 0.206, 19.195], [-0.202, 1.705, 20.702], [4.911, -0.048, 24.397], [3.661, 3.459, 22.816], [7.503, 5.205, 23.306], [8.86, 7.43, 18.513], [1.272, 6.931, 20.473], [3.661, -0.048, 22.811], [6.387, 3.454, 23.013], [4.815, 2.306, 16.164], [6.386, -0.047, 23.012], [2.183, 5.212, 21.262], [3.617, 5.212, 24.774], [7.719, 5.057, 21.145], [1.145, 1.463, 17.396], [4.915, 3.454, 24.4], [3.348, -0.093, 20.77], [6.385, 6.954, 23.015], [3.614, 3.815, 20.731], [1.134, -0.048, 23.008], [8.913, -0.046, 22.822], [8.873, 1.703, 24.777], [6.06, 8.704, 24.828], [1.132, 3.456, 23.003], [2.249, 8.701, 23.292], [3.618, 8.705, 24.766], [9.249, -0.243, 20.766], [2.635, 4.934, 17.423], [-0.332, -0.048, 24.403], [8.912, 3.456, 22.823], [4.911, 6.953, 24.401], [2.233, 6.106, 15.428], [-0.331, 3.453, 24.404], [6.618, 6.821, 19.66], [-0.334, 6.951, 24.407], [8.837, 9.63, 16.41], [0.815, 5.198, 24.827], [-0.314, 8.394, 20.868], [0.816, 1.706, 24.82], [-0.128, 3.582, 18.9], [2.586, 1.812, 21.1], [6.431, 1.499, 19.473], [2.252, 5.204, 23.295], [7.501, 8.704, 23.305], [3.618, 1.704, 24.765], [9.296, 3.605, 20.646], [6.06, 1.703, 24.824], [5.054, 0.143, 20.0], [9.702, -0.406, 18.748], [7.503, 1.703, 23.303], [8.446, 7.073, 20.619], [2.25, 1.705, 23.29], [4.49, 5.76, 17.313], [7.739, 1.332, 21.041], [8.914, 6.95, 22.822], [7.931, 3.246, 19.253], [8.979, 4.13, 17.325], [6.432, 4.774, 19.533], [3.66, 6.952, 22.813], [2.622, 3.519, 19.002], [7.207, 5.062, 17.71], [4.071, 0.583, 12.654], [5.641, 3.861, 15.024], [6.204, 5.926, 15.924], [7.231, 9.302, 14.504], [3.234, 3.41, 16.395], [4.59, 5.377, 20.048], [7.229, 8.618, 11.993], [0.102, 0.776, 14.089], [7.022, -0.036, 18.117], [8.001, 6.286, 13.121], [0.894, 8.131, 18.663], [2.457, 6.37, 18.907], [9.99, 8.492, 17.706], [6.186, 8.125, 16.835], [0.461, 4.938, 16.734], [3.462, 0.686, 16.337], [-0.063, 5.666, 14.113], [7.595, 2.622, 12.012], [3.55, 9.795, 13.571], [2.417, -0.253, 17.358], [5.726, 3.487, 12.316], [6.937, 9.71, 16.473], [10.101, 0.898, 16.061], [4.566, 7.209, 18.812]]}, "run_times": ["melt and quench of 2 cells with the learned potential PET-MAD, 64 runs (170 atoms): 2,215 to 4,688 s each on 4 vCPUs (AMD EPYC, Intel Xeon).", "r²SCAN relaxation in VASP, 128 runs (170 atoms): 1,305 to 7,396 s each on 16 vCPUs (AMD EPYC, Intel Xeon).", "HSE06 single point in VASP, 4 runs (170 atoms): 1,923 to 3,424 s each on 16 vCPUs (AMD EPYC, Intel Xeon)."]}